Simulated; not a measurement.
{"formula": "LiPtRhO4", "space_group": "Imma", "property": "effective masses", "method": {"name": "r²SCAN without spin–orbit coupling or phonons, as the bare bands' conductivity masses, averaged over each edge's carriers at 300 K", "program": "The DFT code and BoltzTraP2 26.3.1"}, "notes": ["A carrier's mass is the harmonic mean over directions.", "The distance to the next band is the least at one k-point, among the states within 0.1 eV of the edge.", "Spin–orbit coupling on its heavy atoms can change the masses markedly.", "Coordinates of k are in the reciprocal axes of the conventional cell.", "The remaining notes are on the crystal's structure and ground state.", "In our tests on compounds of Rh, Ir, Pd, Pt or Au with oxygen or a halogen, the gap in r²SCAN was typically 30 to 50% narrower than HSE06's, which may itself be too wide."], "caution": "Some of these results are doubtful; see the notes after them.", "structure": {"cell": {"a": 6.04, "b": 6.11, "c": 8.597}, "sites": [["Li", "4e", 0, 0.25, 0.6328], ["Pt", "4a", 0, 0, 0], ["Rh", "4c", 0.25, 0.25, 0.25], ["O", "8h", 0, 0.0247, 0.2353], ["O", "8i", 0.2215, 0.25, 0.0119]], "relaxed_in": "r²SCAN", "starting_structure": "a calculated one from the Alexandria database"}, "values": {"electron_mass_mₑ": 0.91, "electron_masses_by_direction_mₑ": {"along b": 0.83, "along a": 0.9, "along c": 1.0}, "electron_density_of_states_mass_mₑ": 1.4, "effective_density_of_conduction_states_at_300_K_per_cm3": 4.2e+19, "conduction_bottom_at": "zone-boundary point k = (0, 0, 1)", "distance_to_the_next_conduction_band_eV": 0.0, "hole_mass_mₑ": 4.5, "hole_masses_by_direction_mₑ": {"along a": 2.9, "along c": 5.3, "along b": 7.1}, "hole_density_of_states_mass_mₑ": 5.3, "effective_density_of_valence_states_at_300_K_per_cm3": 3.1e+20, "valence_top_at": "zone-boundary point k = (0, 0, 1)", "distance_to_the_next_valence_band_eV": 0.0}, "ground_state": {"method": "r²SCAN", "program": "dft", "energy_above_hull_meV_per_atom": 0, "magnetic_order": "none"}, "notes_on_the_results": {"notes": ["The gap of these bands, 1.45 eV, is well under HSE06's with spin–orbit coupling, 2.90, but HSE06 can overstate the gaps of such compounds, so either may be the nearer."], "on_the_method": {"known_error": "We have no test on bands as narrow as its holes', whose masses depend strongly on the functional, and whose real carriers often hop as small polarons."}}, "run_times": {"this_property": ["r²SCAN single point with band energies (14 atoms, 4×4×4 k-mesh, bands at 64 k-points): 17 s on 4 vCPUs (Intel Xeon).", "r²SCAN single point with band energies, 5 runs (14 atoms, 4×4×4 k-mesh): from 4 s (bands at 125 k-points) to 18 s (bands at 268 k-points) on 16 vCPUs, summing to 46 s.", "BoltzTraP2, band interpolation and Boltzmann transport (14 atoms, 6 bands, 689 irreducible k-points): 29 s on 4 vCPUs (Intel Xeon).", "Together these used 15 vCPU-minutes."]}}